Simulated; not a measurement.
{"formula": "GaP", "space_group": "P6_3mc", "property": "band gap", "method": {"name": "HSE06, without phonons or spin–orbit coupling, but for the values that name the coupling", "program": "dft", "known_error": "In our tests on 150 semiconductors to which it gave 1 to 4 eV, HSE06 missed the measured gap by 0.3 eV on average, and was up to about 1 eV too narrow in ionic ones."}, "values": {"band_gap_eV": 2.17, "gap_type": "direct", "valence_top_at": "Γ", "conduction_bottom_at": "Γ", "least_direct_gap_eV": 2.17, "band_gap_with_spin_orbit_eV": 2.14}, "measured": ["Measured on GaP (P63mc): band gap 2.19 eV (nanostructure, film, 10 K, photoluminescence excitation).", "Measured on GaP (wurtzite, P63mc): band gap 2.13 eV (nanostructure, 4 K)."], "structure": {"cell": {"a": 3.843, "c": 6.334}, "sites": [["Ga", "2b", "1/3", "2/3", 0], ["P", "2b", "1/3", "2/3", 0.3739]], "relaxed_in": "r²SCAN", "starting_structure": "a calculated one from the Open Quantum Materials Database"}, "ground_state": {"method": "r²SCAN", "program": "dft", "energy_above_hull_meV_per_atom": 10, "band_gap_eV": 1.73, "magnetic_order": "none"}, "notes_on_the_results": {"notes": ["The gap with spin–orbit coupling is HSE06's, less the 0.03 eV that the coupling takes from the gap in r²SCAN on this structure.", "The remaining notes are on the crystal's structure and ground state.", "The crystal lies 10 meV per atom above another structure of this formula, a measured one (COD 9008846) in space group F-43m."]}, "run_times": {"this_property": ["HSE06 single point with band energies (4 atoms, 144 k-points, bands at 2 k-points): 23 s on 16 vCPUs (AMD EPYC).", "r²SCAN+SOC single point with band energies (4 atoms, 144 k-points, with a search for the band edges): 49 s on 4 vCPUs (Intel Xeon).", "Together these used 9.4 vCPU-minutes.", "Of these, the runs added for a study of the band edges with spin–orbit coupling used 3.3 vCPU-minutes."]}}